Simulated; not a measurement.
{"formula": "InSiS3", "space_group": "C2/m", "property": "point defect", "of": {"defect": "Cl on S's site", "site": ["S", "4i", 0.3091, 0, 0.1141]}, "method": {"name": "DD-RSH-CAM supercell at one k-point, with the atoms held where r²SCAN+rVV10 left them after a search in PBEsol, and corrected for its size", "program": "VASP 6.6.1, with our DFT code for the band gap and the permittivities, and pydefect 0.10.1 for the correction", "known_error": "Seventeen donors' levels were 0.19 eV from measured ones on average, but the six deeper than 0.1 eV were 0.4 off and the worst 1.7."}, "notes": ["Charges from +1 to −1 were calculated, in a supercell of 50 atoms whose images lie 10.3 Å apart. There, at one mean-value k-point, away from Γ, VASP relaxed 13 defect structures with PBEsol, and then, with r²SCAN+rVV10, the best at each charge that the defect held. A relaxation stops, often at its first step in the second functional, once it is predicted to gain under 4 meV more in the first or 8 meV in the second, and that gain is counted. One that runs out of steps may have up to 50 meV left. The size correction (after Kumagai and Oba) uses a static permittivity of 7.3 to 14.6 by axis. Of three sites it is on the one that is lowest at a charge of +1, by 0.09 and 0.50 eV in PBEsol. Its other charges were started only there, and on another site its levels may differ.", "Only the nearest neighbours are listed, so longer bonds may be left out.", "The remaining notes are on the crystal's structure and ground state.", "The gap in r²SCAN+rVV10 is typically 20 to 30% too narrow, by our tests."], "caution": "Some of these results are doubtful; see the notes after them.", "structure": {"cell": {"a": 11.987, "b": 3.532, "c": 10.344, "beta": 91.49}, "sites": [["In", "4i", 0.0937, 0, 0.082], ["Si", "4i", 0.3942, 0, 0.2956], ["S", "4i", 0.1464, 0, 0.5897], ["S", "4i", 0.3091, 0, 0.1141], ["S", "4i", 0.4303, 0, 0.7359]], "relaxed_in": "r²SCAN+rVV10", "starting_structure": "a calculated one from the Alexandria database"}, "values": {"host_band_gap_eV": 2.61, "stable_charges": null, "transition_levels": [{"charges": "+1/-1", "above_valence_band_eV": null, "below_conduction_band_eV": null}]}, "ground_state": {"method": "r²SCAN+rVV10", "program": "our DFT code", "energy_above_hull_meV_per_atom": 61, "magnetic_order": "none"}, "notes_on_the_results": {"notes": ["VASP then ran DD-RSH-CAM on two of the defect's structures and on the perfect cell, with the atoms held. Those are the states that were stable in r²SCAN or might become so, and the hybrid hasn't tested any other charge. The valence-band top is the perfect cell's highest level, moved by r²SCAN's step from its k-point to the true top, and the gap of 2.6 eV is DD-RSH-CAM's by our DFT code. DD-RSH-CAM's share of exact exchange falls from 100% at short range to 16% at long range, which is the inverse of the crystal's electronic permittivity, and is half way between at 0.4 Å.", "As the Fermi level rises through the gap, the defect's charge seems to go from +1 to −1. (+1/−1) isn't settled: at a charge of 0, the search for a trapped electron found only one that has at most a quarter of its orbital on any one atom, and whose depth this method can't give. Whatever that state's energy, the charges +1 and −1 cross 1.89 eV above the valence-band top and 0.72 eV below the conduction-band bottom, so the donor level is at least that deep. The charge of −1 may not be stable at all, since the state at a charge of 0 may lie lower.", "Counting from the valence-band top, the study from r²SCAN+rVV10's energies, in HSE06's gap of 2.3 eV, has (+1/−1) unsettled at 1.62 eV.", "At a charge of +1, it has 1 Si at 2.11 Å, where S had 1 Si at 2.11 Å, and lies 0.3 Å off the site. At a charge of −1, it has 3 In at 2.54 to 3.10 Å, where S had 1 Si at 2.11 Å and 3 In at 2.59 to 2.95 Å (of which 1 Si is now 3.41 Å away), and lies 0.4 Å off the site, and one Si atom has moved 1.4 Å away from the defect's site.", "At a charge of +1 at least one starting structure didn't settle, or rearranged the whole cell, and is left out.", "The remaining notes are on the crystal's structure and ground state.", "The crystal lies 61 meV per atom above another structure of this formula, one built by analogy with a form of InSiTe₃, in space group P-31m."]}, "run_times": {"this_property": ["Our DFT code, r²SCAN DFPT permittivity and Born charges with their ground state (10 atoms, 80 k-points, further k-points of its own for the field's response): 11 s on 16 vCPUs (AMD EPYC).", "Our DFT code, RPA@r²SCAN dielectric matrix at one q-point with its ground state (10 atoms, 3 k-points, 913 empty bands, 150 eV screening cutoff): 21 s on 16 vCPUs (Intel Xeon).", "Our DFT code, DD-RSH-CAM single point (10 atoms, 60 k-points): 71 s on 16 vCPUs (Intel Xeon).", "Our DFT code, DD-RSH-CAM's screened stand-in single point with band energies (10 atoms, 60 k-points, bands at 6 k-points): 2.0 min on 16 vCPUs (Intel Xeon).", "Our DFT code, r²SCAN single point, 2 runs (10 atoms): 8 s (60 k-points) and 14 s (192 k-points) on 4 vCPUs (AMD EPYC).", "Our DFT code, r²SCAN single point with band energies (10 atoms, 60 k-points, bands at 105 k-points): 8 s on 16 vCPUs (AMD EPYC).", "Our DFT code, r²SCAN single point with band energies, 2 runs (10 atoms, 60 k-points): 9 s (bands at 44 k-points) and 11 s (bands at 33 k-points) on 4 vCPUs (AMD EPYC).", "Our DFT code, HSE06 single point with band energies (10 atoms, 60 k-points, bands at 6 k-points): 86 s on 16 vCPUs (AMD EPYC).", "Our DFT code, r²SCAN single point with band energies (10 atoms, 96 k-points, bands at 4 k-points): 14 s on 4 vCPUs (Intel Xeon).", "Our DFT code, r²SCAN DFPT Γ-point phonons, permittivity and Born charges with their ground state (10 atoms, 80 k-points, further k-points of its own for the field's response): 22 s on 16 vCPUs (AMD EPYC).", "pydefect, finite-size charge corrections, 28 runs: 2 to 4 s each on 4 vCPUs, summing to 71 s.", "Its runs, timed or not, include those on the perfect crystal, and the semilocal search for the defect's structures."]}}